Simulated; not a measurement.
{"formula": "PtIrS4", "space_group": "C2/m", "property": "plasma frequency and Fermi velocity", "method": {"name": "r²SCAN+rVV10", "program": "The DFT code and BoltzTraP2 26.3.1", "known_error": "In our tests on 28 metals, its plasma frequencies missed the measured ones by 13% in the median and were mostly too high, most of all in the magnets Fe and FeSn, at 1.7 and 2.6 times the measured."}, "notes": ["BoltzTraP2 interpolated the bands from 551 irreducible k-points. The sums over the Fermi surface are at 300 K, without spin–orbit coupling. The plasma frequency is Drude's, unscreened. All electrons are taken to have one mean free path λ, which isn't calculated. Correlations that make electrons heavier are left out."], "structure": {"cell": {"a": 11.392, "b": 3.543, "c": 6.159, "beta": 122.69}, "sites": [["Pt", "2a", 0, 0, 0], ["Ir", "2d", 0, 0.5, 0.5], ["S", "4i", 0.1254, 0, 0.7889], ["S", "4i", 0.3745, 0, 0.7043]], "relaxed_in": "r²SCAN+rVV10", "starting_structure": "a calculated one from the Alexandria database"}, "values": {"plasma_frequency_eV": 3.39, "rms_fermi_velocity_1e5_m_per_s": 4.71, "resistivity_times_mean_free_path_1e-16_ohm_m2": 21.2, "lowest_plasma_frequency_eV": 2.56, "highest_plasma_frequency_eV": 3.8, "resistivity_times_mean_free_path_along_best_axis_1e-16_ohm_m2": 16.8, "resistivity_times_mean_free_path_along_worst_axis_1e-16_ohm_m2": 36.0}, "ground_state": {"method": "r²SCAN+rVV10", "program": "dft", "energy_above_hull_meV_per_atom": 64, "magnetic_order": "none"}, "notes_on_the_results": {"notes": ["The plasma frequency is 3.80 eV along b, 3.68 at 9° from c and 2.56 at 9° from the normal to the bc plane, with a root mean square of 3.39. On their own k-mesh, these sums have 0.35 states per eV and atom at the Fermi level.", "The resistivity times λ is 16.8 × 10⁻¹⁶ Ω m² along b, 18.4 at 9° from c and 36.0 at 9° from the normal to the bc plane, with a harmonic mean of 21.2."]}, "run_times": {"this_property": ["r²SCAN+rVV10 single point with band energies, 3 runs (6 atoms, 432 k-points): from 5 s (bands at 184 k-points) to 10 s (bands at 551 k-points) on 16 vCPUs, summing to 22 s.", "BoltzTraP2, band interpolation and Boltzmann transport, 2 runs (6 atoms, 2 bands): 5 s (184 irreducible k-points) and 6 s (551 irreducible k-points) on 4 vCPUs (AMD EPYC).", "Together these used 6.6 vCPU-minutes."]}}